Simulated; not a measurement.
{"fragment": "RuCl2(CO)", "formula": "RuCOCl2", "covered_by": "Cl*, 6 in the cell, or 5.9 a nm²", "face": "Ru(0001)", "about": "Part of a network of reactions for the thermal atomic layer deposition of Ru on itself. The slab was cut from the crystal at rev-vdW-DF2's lattice (a = 2.711, c = 4.276 Å), and is 6.4 Å thick, with its lowest 50% of atoms held. In rev-vdW-DF2's tests of this slab with Cl, CO and an adatom, a finer k-mesh than the energies' moved an energy of adsorption by up to 0.01 eV (0.5%), a wider cell (where the site was the same) by 0.01 eV (0.6%), and more held layers by 0.07 eV (3.3%), where the percentages are of those energies' mean size.", "method": "Plane-wave PAW DFT in our DFT code. rev-vdW-DF2 made the structures and vibrations, from starts that learned potentials proposed, and r²SCAN+rVV10, optB88-vdW and RPBE are single points on those structures. optB88-vdW is close kin to rev-vdW-DF2, so their agreement shows little. RPBE has no dispersion, so it binds large fragments too weakly, to the slab and to each other. A star marks what is adsorbed. Energies are electronic, with no zero-point energy unless they say so. PET-MAD ran with D3 dispersion. The slab is Ru64, with its lowest 32 atoms held, in a cell of 1.02 nm² by 25 Å, with a dipole correction. Its k-mesh is 2×2 shifted for structures and 3×3 shifted for energies, which are extrapolated from a Gaussian smearing of 0.2 eV. Each energy had a search for lower electronic states. rev-vdW-DF2's also tested for a magnet, and the other methods have spin only where it found one. In a bond or a structure the slab's atoms are marked (s) and the layer's (l), and z is from the slab's highest atom under the layer alone. Atoms count as bonded within 1.22 times the sum of their covalent radii plus 0.1 Å, and hollows of different stacking aren't told apart. Wavenumbers are with the slab held still, so by the reduced mass the stretch of a bond to one of its atoms is too low, by up to about half where that atom is much the lighter. The layer is held still too, so the stretch of a heavy atom's bond to one of its light atoms can be several times too low. The layer's copies are spectators, and whatever the equation names is added to them. Every structure has that same count, which stay whole on the slab but are arranged anew, and its energy is taken against the layer alone, as its own search arranged it, which needn't be the lowest way. What is added can squeeze the spectators into the rest of a small cell, which can cost more than on a wide face at this coverage. Only a metal atom that is added, bare or in a complex, may bond to spectators, and not if one of its ligands is their like. Any other bond to one counts as another species, and so as another step. Whether such a layer would form, or last at a process's temperature, isn't tested here.", "the_layer_alone_in_rev-vdW-DF2": {"copies_by_their_bonds": {"Cl to 3 Ru": 4, "Cl to 2 Ru": 2}}, "known_errors": ["Against 9 binding energies of H, O and small molecules on Ru, Rh and Ir, derived from measurements, the mean absolute error was 0.33 eV (29% of the mean size) in rev-vdW-DF2, 0.49 (43%) in r²SCAN+rVV10, 0.33 (29%) in optB88-vdW and 0.29 (25%) in RPBE. In rev-vdW-DF2, all of them were too strong. RPBE's error is mostly that of NH₃ and two alkanes, which it binds too weakly or not at all. In rev-vdW-DF2, 7 differences between them of over 0.2 eV (0.61 on average) were 25% off, and 100% had the right sign. So rev-vdW-DF2 missed our pass mark (0.2 eV and 25%, with differences under 50% off and 85% right in sign). Trends between faces are barely tested. No measured case had a halogen, a precursor or a large ligand, or was on Mo or a compound.", "In all 26 whole reactions that were checked against tabulated enthalpies (of metal halides, carbonyls and RuO₄), all four methods put the way from the gaseous precursor to the film too far uphill, by a mean 1.6 to 1.9 eV a molecule (47% to 57% of the mean size). Their spread doesn't show this error, and how it's shared among the steps is unknown.", "That check is of clean faces. Among spectators only two values were checked, water's binding among O on Ru and CO's barrier to burning among O on Rh (with 0.44 of a layer, against the measured 0.5), and the mean absolute error was 0.18 eV (20% of the mean size) in rev-vdW-DF2, 0.33 (37%) in r²SCAN+rVV10, 0.18 (21%) in optB88-vdW and 0.27 (30%) in RPBE. These are too few for a pass.", "A lower arrangement may exist. A fragment that is no step's reactant has seldom had such a start.", "Of 161 random states and tops on covered faces, a search twice as long from another seed found one lower by over 0.1 eV for 29 (18%), by 1.12 eV at most, and only a higher one for 25. It found one for 1 of the 2 that had none.", "In 14 random cases with no spin in the narrower cells, VASP's r²SCAN+rVV10 gave the saddles' heights over their two ends within 0.008 eV of this program's on average (1.0% of their mean size), and 0.04 eV at worst."], "search": "The learned potential PET-MAD relaxed 56 starts, and then 32 changes to the lowest. Some were set aside, as it bonded to a spectator (35 starts). Another learned potential relaxed the lowest again. DFT relaxed 5 of the proposed structures.", "reaction": "Ru(solid) + CH4(g) + H2O(g) + 2 HCl(g) → RuCl2(CO)* + 4 H2(g)", "its_energy_eV": {"covered": {"rev-vdW-DF2": 1.08, "r²SCAN+rVV10": 1.14, "optB88-vdW": 0.76, "RPBE": 2.64, "range": "1.88 eV, 134% of their mean size (0.38 eV without RPBE)", "signs": "agree"}, "clean": {"rev-vdW-DF2": -0.58, "r²SCAN+rVV10": -0.71, "optB88-vdW": -0.71, "RPBE": 0.87}}, "rise_from_the_clean_face_eV": {"rev-vdW-DF2": 1.66, "r²SCAN+rVV10": 1.85, "optB88-vdW": 1.47, "RPBE": 1.77, "range": "0.38 eV, 23% of their mean size (0.38 eV without RPBE)", "signs": "agree"}, "in_rev-vdW-DF2": {"bonded": "Ru to 3 Ru; Cl to 1 Ru (×2)", "bonded_on_the_clean_face": "Ru to 3 Ru; C to 3 Ru; O to 1 Ru; Cl to 1 Ru (×2)", "bonds_to_the_slab_Å": {"Ru1–Ru(s)": [2.45, 2.89, 3.03], "Cl4–Ru(s)": [2.4], "Cl5–Ru(s)": [2.39]}, "own_bonds_Å": {"Ru1–C2": 1.84, "C2–O3": 1.16, "Ru1–Cl4": 2.35, "Ru1–Cl5": 2.34}, "bader_charge_e": -0.38, "bader_charges_e": {"Ru1": 0.59, "C2": 0.93, "O3": -1.09, "Cl4": -0.42, "Cl5": -0.39}, "work_function_eV": {"the_layer_alone": 5.26, "with_it": 5.63}, "wavenumbers_cm-1": "58 72 75 97 106 131 144 220 231 286 316 418 496 508 1956", "to_the_nearest_spectators_Å": ["Cl5–Cl(l) 3.09", "Ru1–Cl(l) 3.13", "C2–Cl(l) 3.18"], "structure_Å": "Ru1 0.00 0.00 2.24; C2 -0.77 -1.12 3.47; O3 -1.26 -1.82 4.26; Cl4 2.11 -1.00 2.42; Cl5 -1.84 1.43 2.37; Ru(s) -0.75 -0.69 0.01; Ru(s) 1.99 -0.69 0.05; Ru(s) 0.65 1.73 0.01; Ru(s) -2.08 1.67 0.00; Cl(l) -3.65 3.94 2.33; Cl(l) 1.43 2.78 2.06; Cl(l) -0.87 -3.88 1.89"}, "doubts": ["Some of these results are doubtful; see the notes after them."], "notes_on_the_results": {"doubts": ["In rev-vdW-DF2 3 of 5 starts of RuCl2(CO)* didn't stay as they were. The lowest of those bonded to a spectator, or changed or pushed off one, 0.62 eV below the given state, which may be short-lived.", "In rev-vdW-DF2 1 of 5 starts of RuCl2(CO)* on the clean face didn't stay as they were. The lowest of those became RuCl(CO)* + Cl*, 0.30 eV below the given state, which may be short-lived."]}, "run_times": ["a search for a fragment's layers with the learned potential PET-MAD (77 atoms): 969 s on 16 vCPUs (AMD EPYC).", "anneals by molecular dynamics, and relaxations with a learned potential, and not DFT (70 atoms): 92 s on one shared H100.", "relaxations with a learned potential, and not DFT, 2 runs (70 to 75 atoms): 1 to 2 s each on one shared H100.", "rev-vdW-DF2 relaxation of a slab in our DFT code, 9 runs (70 to 75 atoms): 33 to 521 s each on 16 vCPUs (AMD EPYC, Intel Xeon).", "rev-vdW-DF2 single point on a slab in our DFT code, with a search for lower electronic states, 4 runs (70 to 75 atoms): 27 to 950 s each on 16 vCPUs (AMD EPYC, Intel Xeon).", "a search for a fragment's poses with the learned potential PET-MAD (69 atoms): 765 s on 16 vCPUs (AMD EPYC).", "a search for a fragment's poses among spectators with the learned potential PET-MAD (75 atoms): 438 s on 16 vCPUs (Intel Xeon).", "r²SCAN+rVV10 single point on a slab in our DFT code, with a search for lower electronic states, 2 runs (70 to 75 atoms): 141 to 252 s each on 16 vCPUs (AMD EPYC).", "optB88-vdW single point on a slab in our DFT code, with a search for lower electronic states, 2 runs (70 to 75 atoms): 41 to 62 s each on 16 vCPUs (AMD EPYC).", "RPBE single point on a slab in our DFT code, with a search for lower electronic states, 2 runs (70 to 75 atoms): 38 to 44 s each on 16 vCPUs (AMD EPYC).", "rev-vdW-DF2 force constants of an adsorbate by finite differences in our DFT code (75 atoms): 558 s on 16 vCPUs (AMD EPYC)."]}